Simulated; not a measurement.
{"formula": "Ga2V3O8", "space_group": "Cmce", "property": "surface energy and work function", "of": {"face": "(0 0 1)", "terminations": ["Ga, with 2 O at 0.83 Å beneath it as cut", "V2O4, with Ga at 1.10 Å beneath it as cut"]}, "method": {"name": "r²SCAN on a slab", "program": "dft", "known_error": "In our r²SCAN tests on four faces of Fe and Ni, work functions were 0.25 to 1.0 eV too low, and Fe's mean surface energy matched measurement; other magnets' are untested."}, "notes": ["The slab was started in the crystal's magnetic order, and no other was tried at the face.", "The surface stress is rough: in our test on one face of a metal, it went from 0.8 to 1.9 N/m with the mesh and the thickness.", "The moments are sizes, for each element's outermost atoms, however deep those lie. Each is within a sphere whose radius is about 0.4 of its atom's shortest bond, so a change in that bond at the face changes the value by that alone.", "The cut breaks 8.9 V–O (1.93 to 2.01 Å) and 5.9 Ga–O (1.83 to 1.89 Å) bonds per nm², for the two new faces together.", "The slab's two sides differ, so its energy and stress are their means, and any pair of numbers is in the order of the terminations.", "The slab's atoms weren't shaken in DFT, so any distortion that orders the orbitals at the face may have been missed. In our tests with a U on six faces whose ions have a choice of orbitals, shaking lowered two surface energies, by 12 and 23%.", "The slab is bare and stoichiometric. A learned potential (PET-OMat) chose its cut and starting positions, from which r²SCAN relaxed it, with its middle held. A reconstruction may have been missed, and no other thickness was tried.", "The remaining notes are on the crystal's structure and ground state.", "Without a U, r²SCAN can turn an insulating oxide or halide with moments into a metal.", "r²SCAN can give a metal moments that are too large, or that the real one lacks, and can choose the wrong order."], "caution": "Some of these results are doubtful; see the notes after them.", "values": {"mean_surface_energy_J_per_m2": 1.21, "work_function_eV": [4.72, 4.85], "mean_tensile_surface_stress_averaged_over_directions_N_per_m": 0.8, "outer_atoms_move_out_from_slab_middle_A": [{"Ga": 0.09}, {"O": {"least": -0.09, "greatest": 0.41}, "V": {"least": -0.24, "greatest": -0.11}}], "moment_within_spheres_of_topmost_atoms_μB": [{"V": 0.7}, {"V": 0.73}], "their_moment_within_spheres_in_the_crystal_μB": [{"V": 1.2}, {"V": 1.23}]}, "structure": {"cell": {"a": 5.832, "b": 11.561, "c": 8.217}, "sites": [["Ga", "8f", 0, 0.1254, 0.3836], ["V", "4a", 0, 0, 0], ["V", "8e", 0.25, 0.3676, 0.25], ["O", "8f", 0, 0.0046, 0.7561], ["O", "8f", 0, 0.2448, 0.7569], ["O", "16g", 0.2451, 0.1149, 0.9841]], "relaxed_in": "r²SCAN", "starting_structure": "a calculated one from the Alexandria database", "slab": {"atoms": 52, "thickness_A": 16.4, "surface_cell": {"a": 5.83, "b": 6.46, "gamma": 63.5}}}, "ground_state": {"method": "r²SCAN", "program": "dft", "energy_above_hull_meV_per_atom": 37, "magnetic_order": "antiferromagnetic"}, "notes_on_the_results": {"notes": ["In r²SCAN+U (U = 1 eV on V) the crystal has a gap of 0.48 eV. Here it's relaxed and cut without the U, which our slabs keep only for closed shells, or for magnets with a clear gap. The slab's d or f electrons may still have settled in other orbitals than the crystal's, which isn't checked directly.", "The remaining notes are on the crystal's structure and ground state.", "In its magnetic order, a distortion strains the crystal by up to 0.3% and shifts atoms by up to 0.07 Å, which is averaged out in the structure that is given."]}, "run_times": {"this_property": ["The learned potential PET-OMat, first guess at the structure, which DFT may not use (26 atoms): 7 s on 4 vCPUs (AMD EPYC).", "The learned potential PET-OMat, screening and relaxations of candidate slabs, 4 runs: from 69 s (at most 96 atoms, 1 face) to 8.1 min (at most 161 atoms, 8 faces) on 16 vCPUs (AMD EPYC), summing to 15 min.", "r²SCAN relaxation in a fixed cell, 3 runs (spin-polarised, cell with vacuum): from 2.6 min (52 atoms, 35 k-points, 7 steps) to 19 min (78 atoms, 28 k-points, 18 steps) on 16 vCPUs (AMD EPYC), summing to 30 min.", "r²SCAN single point, 6 runs (spin-polarised): from 2.0 min (26 atoms, 720 k-points) to 12 min (78 atoms, 60 k-points, cell with vacuum) on 16 vCPUs (AMD EPYC), summing to 29 min.", "r²SCAN single point with band energies (52 atoms, 70 k-points, bands at 29 k-points, spin-polarised, cell with vacuum): 5.1 min on 16 vCPUs (AMD EPYC).", "Together these used 21 vCPU-hours.", "These runs were for 3 cuts of its faces together."]}}